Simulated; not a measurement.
{"series": "Capture at the (0/-1) level of Te_As in zinc-blende GaAs, alone and with a neighbouring defect", "what_changes": "the neighbour", "about": "These values are gathered from the members' own records, and the series may have further members that aren't given here. A pair of members is compared in the methods that have both. The methods disagree on it if two put it in opposite orders, each by more than any stated margin, and it's otherwise too close to tell if one is within that margin. Signs are counted likewise. A percentage is null where the mean size is within the margin. Agreement between methods doesn't show that they're right.", "quantities": [{"quantity": "the level above the valence band, in eV", "methods_and_checks": ["DFT, in supercells of 120 to 224 sites, with the screened hybrid HSE06, r²SCAN with 1/ε∞ of exact exchange (DD-r²SCAN), the middle-range hybrid HISS and plain r²SCAN. Each has its own band edges and its own curves, along the line between the two charges' minima. A small v is a vacancy. HSE06's levels passed their lab check, missing 55 measured ones, mostly in Si, Ge and GaN, by 0.13 eV on average (10% of the gap), while HISS's and r²SCAN's failed it. HSE06's differences within a host missed by 0.14 eV, nearly their own mean size, its only three in oxides were about 0.4 eV too shallow, and no gate oxide or silicon nitride was checked."], "members": [{"member": "Te_As–v_Ga", "HSE06": 0.3, "DD-r²SCAN": 0.33, "HISS": 0.42, "r²SCAN": 0.2}, {"member": "Cu_Ga–Te_As", "DD-r²SCAN": 0.32, "HISS": 0.31}, {"member": "Ga_As–Te_As", "HSE06": 0.55, "DD-r²SCAN": 0.55, "HISS": 0.69, "r²SCAN": 0.37}]}, {"quantity": "the mean of the two charges' relaxation energies, in eV", "methods_and_checks": ["DFT, in supercells of 120 to 224 sites, with the screened hybrid HSE06, r²SCAN with 1/ε∞ of exact exchange (DD-r²SCAN), the middle-range hybrid HISS and plain r²SCAN. Each has its own band edges and its own curves, along the line between the two charges' minima. A small v is a vacancy. These missed their lab check: 20 in HSE06, mostly in GaN, were too large by 0.17 eV on average (53% of their mean), as an offset and not a factor, though changes within a host were good to 28%."], "members": [{"member": "Te_As–v_Ga", "note": "HSE06's and DD-r²SCAN's rest on an extended curve."}, {"member": "Cu_Ga–Te_As"}, {"member": "Ga_As–Te_As"}]}, {"quantity": "the classical barrier to capturing an electron, in eV, where the level is in the gap and the curves give one under 2.5", "methods_and_checks": ["DFT, in supercells of 120 to 224 sites, with the screened hybrid HSE06, r²SCAN with 1/ε∞ of exact exchange (DD-r²SCAN), the middle-range hybrid HISS and plain r²SCAN. Each has its own band edges and its own curves, along the line between the two charges' minima. A small v is a vacancy. These missed their lab check: half of 16 in HSE06 were 0.12 to 2.3 eV where the measured activation energy is under 0.09, so a high one doesn't show that the real capture is slow."], "members": [{"member": "Te_As–v_Ga", "note": "HSE06's, DD-r²SCAN's and HISS's rest on an extended curve."}, {"member": "Cu_Ga–Te_As"}, {"member": "Ga_As–Te_As"}]}, {"quantity": "the classical barrier to capturing a hole, in eV, where the level is in the gap and the curves give one under 2.5", "methods_and_checks": ["DFT, in supercells of 120 to 224 sites, with the screened hybrid HSE06, r²SCAN with 1/ε∞ of exact exchange (DD-r²SCAN), the middle-range hybrid HISS and plain r²SCAN. Each has its own band edges and its own curves, along the line between the two charges' minima. A small v is a vacancy. These missed their lab check: half of 16 in HSE06 were 0.12 to 2.3 eV where the measured activation energy is under 0.09, so a high one doesn't show that the real capture is slow."], "members": [{"member": "Te_As–v_Ga", "note": "HSE06's, DD-r²SCAN's, HISS's and r²SCAN's rest on an extended curve.", "HSE06": 0.07, "r²SCAN": 0.07}, {"member": "Cu_Ga–Te_As", "note": "HSE06's, DD-r²SCAN's, HISS's and r²SCAN's rest on an extended curve."}, {"member": "Ga_As–Te_As", "note": "HSE06's, DD-r²SCAN's, HISS's and r²SCAN's rest on an extended curve."}]}]}